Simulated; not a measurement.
{"formula": "Hf7ZrO16", "space_group": "P-1", "property": "point defect", "of": {"defect": "O vacancy", "site": ["O", "2i", 0.2442, 0.9525, 0.3635]}, "method": {"name": "HSE06 supercell at one k-point, with the atoms held where r²SCAN left them after a search in PBEsol, and corrected for its size", "program": "VASP 6.6.1, with our DFT code for the band gap and the permittivities, and pydefect 0.10.1 for the correction", "known_error": "Seven anion vacancies' levels were 0.5 eV from measured ones on average."}, "notes": ["VASP then ran HSE06 on three of the defect's structures and on the perfect cell, with the atoms held. Those are the states that were stable in r²SCAN or might become so, and the hybrid hasn't tested any other charge. The valence-band top is the perfect cell's highest level, moved by r²SCAN's step from its k-point to the true top, and the gap of 5.6 eV is HSE06's by our DFT code. These values leave out spin–orbit coupling, which hardly changes the ground state's gap.", "The remaining notes are on the crystal's structure and ground state.", "The gap in r²SCAN is typically 20 to 30% too narrow, by our tests."], "caution": "Some of these results are doubtful; see the notes after them.", "structure": {"cell": {"a": 8.501, "b": 8.502, "c": 9.49, "alpha": 110.88, "beta": 108.04, "gamma": 104.81}, "sites": [["Hf", "2i", 0.1248, 0.1172, 0.284], ["Hf", "2i", 0.1249, 0.6171, 0.784], ["Hf", "2i", 0.1667, 0.4087, 0.0337], ["Hf", "2i", 0.166, 0.9085, 0.5341], ["Hf", "2i", 0.3331, 0.091, 0.9659], ["Hf", "2i", 0.3327, 0.59, 0.4655], ["Hf", "2i", 0.375, 0.3833, 0.7161], ["Zr", "2i", 0.3758, 0.8832, 0.2169], ["O", "2i", 0.0886, 0.1317, 0.887], ["O", "2i", 0.0887, 0.6315, 0.387], ["O", "2i", 0.1094, 0.6458, 0.0139], ["O", "2i", 0.1103, 0.1475, 0.5154], ["O", "2i", 0.1317, 0.345, 0.2349], ["O", "2i", 0.1318, 0.8452, 0.7348], ["O", "2i", 0.2442, 0.9525, 0.3635], ["O", "2i", 0.2447, 0.4518, 0.8629], ["O", "2i", 0.2551, 0.0494, 0.1371], ["O", "2i", 0.2552, 0.5479, 0.637], ["O", "2i", 0.3667, 0.1546, 0.7648], ["O", "2i", 0.3678, 0.6529, 0.2649], ["O", "2i", 0.3896, 0.3528, 0.4847], ["O", "2i", 0.3895, 0.8528, 0.9837], ["O", "2i", 0.4098, 0.8668, 0.612], ["O", "2i", 0.4113, 0.368, 0.1122]], "relaxed_in": "r²SCAN", "starting_structure": "an ordered model of a disordered alloy, made by putting other elements into a structure from the Materials Project or the Crystallography Open Database and relaxing it with the learned potential PET-OMat"}, "values": {"host_band_gap_eV": 5.58, "stable_charges": [2, 1, 0], "further_charges_may_be_stable": true, "transition_levels": [{"charges": "+2/+1", "above_valence_band_eV": 3.55, "below_conduction_band_eV": 2.04}, {"charges": "+1/0", "above_valence_band_eV": 4.1, "below_conduction_band_eV": 1.49}]}, "ground_state": {"method": "r²SCAN", "program": "our DFT code", "energy_above_hull_meV_per_atom": 0, "magnetic_order": "none"}, "notes_on_the_results": {"notes": ["Charges from +2 to 0 were calculated, in a supercell of 96 atoms whose images lie 10.2 Å apart. There, at one mean-value k-point, away from Γ, VASP relaxed eight defect structures with PBEsol, and then, with r²SCAN, the best at each charge that the defect held. A relaxation stops, often at its first step in the second functional, once it is predicted to gain under 4 meV more in the first or 8 meV in the second, and that gain is counted. One that runs out of steps may have up to 50 meV left. The size correction (after Kumagai and Oba) uses a static permittivity of 15 to 20 by axis. Of three sites it is on the one that is lowest at a charge of +2, by 0.65 and 0.65 eV in PBEsol. Its other charges were started only there, and on another site its levels may differ. Of the 16 sites that O has, only three were calculated.", "As the Fermi level rises through the gap, the defect's charge goes from +2 to +1, then 0. (+2/+1) lies 3.55 eV above the valence-band top and 2.04 eV below the conduction-band bottom. (+1/0) lies 4.10 eV above the valence-band top and 1.49 eV below the conduction-band bottom. No negative state was found to be stable in the gap.", "Counting from the valence-band top, the study from r²SCAN's energies, in the same gap, has (+2/+1) at 3.43 eV; (+1/0) at 4.04 eV.", "At a charge of +2, its 2 nearest Hf (at first 2.04 to 2.14 Å away) move about 0.2 Å outwards, and its nearest Zr (at first 2.06 Å away) moves about 0.25 Å outwards. At a charge of +1, with one unpaired electron and 77% of the atoms' spin on one Zr and two Hf, its 2 nearest Hf (at first 2.04 to 2.14 Å away) move about 0.1 Å outwards, and its nearest Zr (at first 2.06 Å away) moves about 0.1 Å outwards. At a charge of 0, its 2 nearest Hf (at first 2.04 to 2.14 Å away) move by under 0.05 Å on average, and its nearest Zr (at first 2.06 Å away) moves by under 0.05 Å on average.", "No run was made at a negative charge, since the search stops where PBEsol shows no level of the defect's own for more electrons, so such a state isn't ruled out.", "HSE06 often makes so wide a gap too narrow, by a few tenths of an eV or, in the widest, by over 2 eV, so levels may lie further from one edge or both than is given, and one just inside the true gap may be missed."]}, "run_times": {"this_property": ["Our DFT code, r²SCAN single point (48 atoms, 3×3×3 k-mesh): 46 s on 4 vCPUs (Intel Xeon 6975P-C).", "Our DFT code, HSE06 single point with band energies (48 atoms, 12 k-points, bands at 3 k-points): 4.9 min on 32 vCPUs (AMD EPYC).", "Our DFT code, r²SCAN single point with band energies (48 atoms, 36 k-points, bands at 4 k-points): 65 s on 4 vCPUs (Intel Xeon 6975P-C).", "Our DFT code, r²SCAN DFPT Γ-point phonons, permittivity and Born charges with their ground state (48 atoms, 3×3×3 k-mesh, further k-points of its own for the field's response): 13 s on one H100 GPU.", "pydefect, finite-size charge corrections, 10 runs: 2 s each on 4 vCPUs, summing to 20 s.", "Its runs, timed or not, include those on the perfect crystal, and the semilocal search for the defect's structures."]}}